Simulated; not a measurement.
{"formula": "C6H12BO4N2Br", "space_group": "P1", "property": "band gap", "method": {"name": "HSE06, without phonons or spin–orbit coupling, but for the values that name the coupling", "program": "dft", "known_error": "In our tests on crystals of molecules or rare-gas atoms, HSE06's gap was 2 to 4.6 eV narrower than our G₀W₀'s and 3.8 narrower than one measured band gap, though 0.3 above one edge of absorption."}, "notes": ["The change that spin–orbit coupling makes to the gap is from HSE06 made self-consistent with it.", "Coordinates of k are in the reciprocal axes of the conventional cell."], "structure": {"cell": {"a": 5.481, "b": 5.816, "c": 9.505, "alpha": 97.62, "beta": 97.68, "gamma": 115.65}, "sites": [["C", "1a", 0, 0, 0], ["C", "1a", 0.0047, 0.4074, 0.9325], ["C", "1a", 0.1747, 0.2993, 0.521], ["C", "1a", 0.2023, 0.0967, 0.5983], ["C", "1a", 0.378, 0.9857, 0.5371], ["C", "1a", 0.855, 0.1698, 0.9927], ["H", "1a", 0.0232, 0.9346, 0.8922], ["H", "1a", -0.0039, 0.9352, 0.5912], ["H", "1a", 0.0619, 0.3825, 0.5779], ["H", "1a", 0.0601, 0.2109, 0.4088], ["H", "1a", 0.2047, 0.1089, 0.0721], ["H", "1a", 0.1447, 0.8175, 0.3367], ["H", "1a", 0.351, 0.743, 0.9406], ["H", "1a", 0.37, 0.5685, 0.076], ["H", "1a", 0.3792, 0.453, 0.521], ["H", "1a", 0.4548, 0.7901, 0.3698], ["H", "1a", 0.8286, 0.2356, 0.1009], ["H", "1a", 0.8781, 0.8323, 0.0438], ["B", "1a", 0.5796, 0.1672, 0.7782], ["O", "1a", 0.342, 0.2057, 0.7452], ["O", "1a", 0.5854, 1.0194, 0.6333], ["O", "1a", 0.5921, 0.0389, 0.8955], ["O", "1a", 0.8554, 0.4157, 0.8187], ["N", "1a", 0.2543, 0.5883, 0.9884], ["N", "1a", 0.3316, 0.8695, 0.4032], ["Br", "1a", 0.6654, 0.5607, 0.2687]], "relaxed_in": "r²SCAN+rVV10", "starting_structure": "a measured one from the Crystallography Open Database"}, "values": {"band_gap_eV": 5.42, "gap_type": "indirect, but nearly direct", "valence_top_at": "zone-boundary point k = (0.5, 0, 0)", "conduction_bottom_at": "zone-boundary point k = (0, 0, 0.5)", "least_direct_gap_eV": 5.45, "least_direct_gap_at": "zone-boundary point k = (0, 0, 0.5)", "band_gap_with_spin_orbit_eV": 5.3, "gap_type_with_spin_orbit": "indirect", "valence_top_with_spin_orbit_at": "near k = (0.25, −0.42, 0.08)", "least_direct_gap_with_spin_orbit_eV": 5.34}, "ground_state": {"method": "r²SCAN+rVV10", "program": "dft", "energy_above_hull_meV_per_atom": 152, "band_gap_eV": 4.46, "magnetic_order": "none"}, "notes_on_the_results": {"notes": ["The remaining notes are on the crystal's structure and ground state.", "Its volume ends 6% smaller than in the measured structure from which it began. The calculation leaves out thermal and zero-point expansion."]}, "run_times": {"this_property": ["HSE06 single point with band energies, 2 runs (26 atoms): 21 s (24 k-points, bands at 6 k-points) and 23 s (18 k-points, bands at 8 k-points) on 16 vCPUs (AMD EPYC).", "r²SCAN+SOC single point with band energies (26 atoms, 24 k-points, with a search for the band edges over many further k-points): 13 s on 16 vCPUs (AMD EPYC).", "HSE06+SOC single point with band energies (26 atoms, 18 k-points, bands at 3 k-points): 90 s on 16 vCPUs (AMD EPYC).", "r²SCAN single point (26 atoms, 40 k-points): 18 s on 4 vCPUs (AMD EPYC).", "r²SCAN single point (26 atoms, 168 k-points): 17 s on 16 vCPUs (AMD EPYC).", "r²SCAN single point with band energies, 2 runs (26 atoms, 40 k-points): 7 s (bands at 37 k-points) and 15 s (bands at 139 k-points) on 16 vCPUs (AMD EPYC).", "Together these used 51 vCPU-minutes."]}}